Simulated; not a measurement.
{"formula": "FeCo2Al8", "space_group": "Immm", "property": "Bader charges", "method": {"name": "r²SCAN, with Bader's analysis of the density", "program": "our DFT code", "known_error": "In our tests on over 100 crystals, our DFT code's and VASP's mean charges of an element differed by 0.01 e in the median, and by about 0.3 e at most, in perchlorates, where our DFT code's match a calculation with all the electrons."}, "notes": ["Sites are numbered by element in the order of the structure's list, and are given only where an element's atoms differ by 0.05 e or more.", "A Bader charge is not an oxidation state: in a salt it's usually smaller, and in an alloy it also counts how the atoms share the space.", "Our own script averages the atoms' charges, and gives any maximum of the density on a bond between two like atoms of a non-metal or metalloid to those atoms.", "Electrons between the atoms, as in an electride, count as an atom's unless the density has a maximum there.", "The remaining notes are on the crystal's structure and ground state.", "r²SCAN puts the magnetic metals Cr, Fe and Co too low in energy beside many of their compounds, so one that has been made can seem unstable, most of all where that element is among its competing phases.", "r²SCAN can give a metal moments that are too large, or that the real one lacks, and can choose the wrong order."], "structure": {"cell": {"a": 3.939, "b": 7.107, "c": 10.679}, "sites": [["Fe", "2a", 0, 0, 0], ["Co", "4i", 0, 0, 0.2987], ["Al", "4h", 0, 0.18, 0.5], ["Al", "4j", 0.5, 0, 0.14], ["Al", "8l", 0, 0.2819, 0.1614]], "relaxed_in": "r²SCAN", "starting_structure": "a calculated one from the Alexandria database"}, "values": {"mean_charges_e": {"Fe": -2.13, "Co": -3.82, "Al": 1.22}, "charges_of_unlike_sites_e": {"Al1": 0.85, "Al2": 1.27, "Al3": 1.38}, "mean_basin_volumes_Å3": {"Fe": 20.9, "Co": 27.1, "Al": 9.3}}, "ground_state": {"method": "r²SCAN", "program": "our DFT code", "energy_above_hull_meV_per_atom": 61, "magnetic_order": "antiferromagnetic"}, "run_times": {"this_property": ["Our DFT code, r²SCAN single point with Bader charges (22 atoms, 320 k-points, spin-polarised): 71 s on 16 vCPUs (AMD EPYC)."]}}